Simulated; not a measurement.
{"step": "Al(CH2CHCH2)Cl* → AlCl* + CH2CHCH2*", "face": "NiAl(100)", "about": "Part of a network of reactions for the thermal atomic layer deposition of NiAl on itself. The slab was cut from the crystal at rev-vdW-DF2's lattice (a = 2.881 Å), and is 8.6 Å thick, with its lowest 57% of atoms held and Al outermost. In rev-vdW-DF2 its surface energy is 26% above that of the lowest face that was tried, (110), at chemical potentials midway between those of the film's equilibria with its two neighbouring solids. In rev-vdW-DF2's tests of this slab with Cl, CO and an adatom, a finer k-mesh than the energies' moved an energy of adsorption by up to 0.02 eV (1.4%), a wider cell (where the site was the same) by 0.007 eV (0.4%), and more held layers by 0.03 eV (1.9%), where the percentages are of those energies' mean size.", "method": "Plane-wave PAW DFT in our DFT code. rev-vdW-DF2 made the structures and vibrations, from starts that learned potentials proposed, and r²SCAN+rVV10, optB88-vdW and RPBE are single points on those structures. optB88-vdW is close kin to rev-vdW-DF2, so their agreement shows little, and RPBE has no dispersion, so it binds large fragments too weakly. A star marks what is adsorbed. Each fragment is alone in its cell on a clean face, where a film that grows is crowded and rough. Energies are electronic, with no zero-point energy unless they say so. The slab is Al48Ni36, with its lowest 48 atoms held, in a cell of 1.00 nm² by 25 Å, with a dipole correction. Its k-mesh is 2×2 shifted for structures and 3×3 shifted for energies, which are extrapolated from a Gaussian smearing of 0.2 eV. Each energy had a search for lower electronic states. rev-vdW-DF2's also tested for a magnet, and the other methods have spin only where it found one. Wavenumbers are with the slab held still, so by the reduced mass the stretch of a bond to one of its atoms is too low, by up to about half where that atom is much the lighter. Reactants and products are each at their lowest found, and apart, from runs that aren't among those timed here. Atoms count as bonded within 1.22 times the sum of their covalent radii plus 0.1 Å, and hollows of different stacking aren't told apart.", "search": "The learned potential PET-MAD began 32 scans, and refined the lowest, which it also tried at 24 other places. Another learned potential climbed from 32 copies of the lowest tops. DFT tried 3 of the lowest paths, and a lower one may exist. Moves between sites and conformers are taken to be faster than the step. One calculator jumped between all these structures, which is the likely cause of any warning on its trajectory's energy.", "known_errors": ["Against 15 barriers of small molecules on Ru, Rh, Ir and NiAl, derived from measurements (three are those of functionals that match molecular beams, one of them RPBE), the mean absolute error was 0.41 eV (46% of the mean size) in rev-vdW-DF2, 0.50 (55%) in r²SCAN+rVV10, 0.35 (39%) in optB88-vdW and 0.16 (18%) in RPBE. On average rev-vdW-DF2 put the 7 from the gas 0.56 eV (77%) too low, the 5 splittings on the surface 0.29 eV (31%) too low and the 3 recombinations 0.28 eV (22%) too high. In rev-vdW-DF2, 29 differences between them of over 0.2 eV (0.87 on average) were 58% off, and 86% had the right sign. So rev-vdW-DF2 missed our pass mark (0.2 eV and 25%, with differences under 50% off and 85% right in sign). RPBE met it. Trends between faces are barely tested. No measured case had a halogen, a precursor or a large ligand, or was on Mo or a silicide.", "In all 26 whole reactions that were checked against tabulated enthalpies (of metal halides, carbonyls and RuO₄), all four methods put the way from the gaseous precursor to the film too far uphill, by a mean 1.6 to 1.9 eV a molecule (47% to 57% of the mean size). Their spread doesn't show this error, and how it's shared among the steps is unknown.", "A random 162 steps were searched again on PET-MAD alone, about three times as hard and from another seed. In rev-vdW-DF2 its top was over 0.1 eV lower (about 14% of a typical barrier) in 24, and that much higher in 11. Only 10 of the lower ones were converged saddles that lead to the products, and those were at most 0.5 eV lower.", "As a test of the program alone, VASP made r²SCAN+rVV10 single points on the same structures for 1099 steps of smaller fragments without spin. Its barriers differed from our DFT code's by a mean 0.004 eV (0.6% of their mean size), and by at most 0.03."], "outcome": "The top is a saddle that was converged on DFT's forces, with a negative curvature along its mode. DFT relaxations from its two sides gave the structures before and after it. Those could stop at 0.05 eV/Å, so either may be a shelf and no true minimum.", "top_above_the_reactants_eV": {"rev-vdW-DF2": 0.21, "r²SCAN+rVV10": 0.26, "optB88-vdW": 0.23, "RPBE": 0.49, "range": "0.28 eV, 94% of their mean size (0.05 eV without RPBE)"}, "reaction_energy_eV": {"rev-vdW-DF2": -0.76, "r²SCAN+rVV10": -0.71, "optB88-vdW": -0.82, "RPBE": -0.91, "range": "0.20 eV, 25% of their mean size (0.11 eV without RPBE)", "signs": "agree"}, "rates": {"about": "By transition-state theory, at kT/h over the highest in free energy of the top and the two sides, with no tunnelling, diffusion or count of equivalent paths. Where two fragments meet, a constant is per site, and is to be multiplied by both coverages. The adsorbate's atoms vibrate harmonically on a rigid slab, with imaginary modes and those under 50 cm⁻¹ raised to that, which understates the entropy of what is loosely bound.", "°C": [200, 300, 400], "forward": {"rev-vdW-DF2_zero_point_change_to_the_top_eV": -0.02, "rev-vdW-DF2_prefactor_over_the_top_at_300_°C_per_s": "1.5e+12", "log10_rate_constant_per_s": {"rev-vdW-DF2": [10.2, 10.6, 10.8], "r²SCAN+rVV10": [9.6, 10.1, 10.4], "optB88-vdW": [10.0, 10.4, 10.7], "RPBE": [7.2, 8.1, 8.7], "range": [3.0, 2.5, 2.1], "range_without_RPBE": [0.6, 0.5, 0.4]}}, "backward": {"rev-vdW-DF2_zero_point_change_to_the_top_eV": -0.03, "rev-vdW-DF2_prefactor_over_the_top_at_300_°C_per_s": "1.2e+12", "log10_rate_constant_per_s": {"rev-vdW-DF2": [2.1, 3.8, 5.1], "r²SCAN+rVV10": [2.1, 3.9, 5.1], "optB88-vdW": [1.2, 3.1, 4.5], "RPBE": [-2.4, 0.1, 1.9], "range": [4.5, 3.8, 3.2], "range_without_RPBE": [0.9, 0.8, 0.6]}}}, "in_rev-vdW-DF2": {"apart": {"Al(CH2CHCH2)Cl*": "Al to 4 Al; C to 1 Al (×3)", "AlCl*": "Al to 4 Al", "CH2CHCH2*": "C to 1 Al (×3)"}, "along_the_path": {"before": {"eV_against_the_top_on_the_structures_mesh": 0.0, "parting_Al1–C2_Å": 2.3, "bonded": "Al to 4 Al; C to 1 Al (×3); Cl to 1 Al"}, "top": {"eV_against_the_top_on_the_structures_mesh": 0.0, "parting_Al1–C2_Å": 2.5, "bonded": "Al to 4 Al; C to 1 Al (×3); Cl to 1 Al"}, "after": {"eV_against_the_top_on_the_structures_mesh": -0.11, "parting_Al1–C2_Å": 3.38, "bonded": "Al to 2 Al; C to 1 Al (×3); Cl to 1 Al"}}, "at_the_top": {"bonds_to_the_slab_Å": {"Al1–Al(s)": [2.54, 2.69, 2.75, 3.0], "C2–Al(s)": [2.11], "C5–Al(s)": [2.05], "C7–Al(s)": [2.04], "Cl10–Al(s)": [2.38]}, "own_bonds_Å": {"Al1–C2": 2.5, "C2–C5": 1.55, "C5–C7": 1.55, "Al1–Cl10": 2.37}, "bader_charge_e": -2.36, "bader_charges_e": {"Al1": 0.59, "C2": -0.74, "C5": -0.56, "C7": -0.64, "Cl10": -0.89}, "work_function_eV": {"clean": 4.22, "with_it": 4.16}, "largest_move_of_a_slab_atom_Å": 0.15, "wavenumbers_cm-1": "68 93 112 150 171 183 194 208 318 371 404 445 511 554 602 787 929 961 1031 1046 1118 1132 1229 1332 1364 2671 2879 2889 2900 2941", "structure_Å": "Al1 0.00 0.00 1.72; C2 -0.75 2.37 2.02; H3 -0.69 1.67 2.90; H4 -0.04 3.17 2.31; C5 -2.19 2.91 1.92; H6 -2.32 3.67 2.71; C7 -3.32 1.86 2.00; H8 -4.19 2.32 2.51; H9 -3.03 0.97 2.60; Cl10 2.15 0.71 2.39; Al(s) -0.14 2.15 0.01; Al(s) -1.73 -0.29 -0.11; Al(s) 0.77 -1.96 0.06; Al(s) 2.40 0.57 0.03; Al(s) -2.43 3.78 0.07; Al(s) -3.99 1.36 0.14"}}, "doubts": ["Some of these results are doubtful; see the notes after them."], "notes_on_the_results": {"doubts": ["On a rigid slab the saddle has no imaginary mode, so its lowest one is left out of the rates."]}, "run_times": ["a search for a fragment's poses with the learned potential PET-MAD (94 atoms): 697 s on 16 vCPUs (AMD EPYC).", "a search for a step's saddles with the learned potential PET-MAD (94 atoms): 1,337 s on 16 vCPUs (Intel Xeon).", "rev-vdW-DF2 search for a saddle and its ends in our DFT code, with the learned potential PET-MAD choosing the steps, 2 runs (94 atoms): 606 to 1,686 s each on 16 vCPUs (Intel Xeon).", "rev-vdW-DF2 relaxation of a slab in our DFT code (84 atoms): 53 s on 16 vCPUs (Intel Xeon).", "rev-vdW-DF2 single point on a slab in our DFT code, with a search for lower electronic states, 3 runs (84 to 94 atoms): 25 to 516 s each on 16 vCPUs (AMD EPYC, Intel Xeon).", "r²SCAN+rVV10 single point on a slab in our DFT code, with a search for lower electronic states, 2 runs (84 to 94 atoms): 214 to 443 s each on 16 vCPUs (Intel Xeon).", "optB88-vdW single point on a slab in our DFT code, with a search for lower electronic states, 2 runs (84 to 94 atoms): 37 to 98 s each on 16 vCPUs (AMD EPYC, Intel Xeon).", "RPBE single point on a slab in our DFT code, with a search for lower electronic states, 2 runs (84 to 94 atoms): 58 to 70 s each on 16 vCPUs (Intel Xeon).", "searches for saddles and their ends with a learned potential, and not DFT (94 atoms): 20 s on one shared H100.", "rev-vdW-DF2 force constants of an adsorbate by finite differences in our DFT code, 2 runs (94 atoms): 388 to 901 s each on 16 vCPUs (AMD EPYC, Intel Xeon)."]}